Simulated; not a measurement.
{"formula": "C22H36N2O8S2", "space_group": "P-1", "property": "relaxed structure and formation energy", "method": {"name": "r²SCAN+rVV10", "program": "dft", "known_error": "On molecular and organic crystals with hydrogen in our tests, none with a Hubbard U, it put 14 formation energies 0.1 eV per atom below their measured enthalpies, and made volumes 5% too small, on average. Its competing phases and elements may have used any of our builds. Put on one zero, their energies agreed within 0.13 meV per atom in nine of ten, but about one magnetic run in fifty ended in another state."}, "notes": ["The hull is built from a list of measured and predicted phases of these elements, in the same method. Most of those were relaxed by a learned potential and then loosely by DFT, which in a few left the potential's cell as it was.", "The formation energy leaves out zero-point energy, which matters with so much hydrogen, and in our tests those of compounds rich in N–H bonds lay 0.06 to 0.19 eV per atom below their measured enthalpies.", "The cohesive energy is relative to free atoms, and not to free molecules.", "An organic compound can lie far above the hull and still keep, since its bonds change only over high barriers.", "The groups are judged by their atoms' distances, and leave out bonds to metals.", "A label such as C1 counts that element's sites, in the structure's order.", "The formation energy is relative to graphite, H₂ molecules, O₂ molecules, N₂ molecules and orthorhombic S₈.", "Our list of phases has no other structure of this formula, so none was compared.", "In a crystal of molecules, the gap in r²SCAN+rVV10 was typically 35 to 45% narrower than by G₀W₀ in our tests."], "structure": {"cell": {"a": 5.644, "b": 8.365, "c": 13.565, "alpha": 93.09, "beta": 97.56, "gamma": 106.95}, "sites": [["C", "2i", 0.0257, 0.1677, 0.1037], ["C", "2i", -0.0089, 0.1882, 0.5858], ["C", "2i", 0.0772, 0.0386, 0.0485], ["C", "2i", 0.1437, 0.707, 0.3629], ["C", "2i", 0.1725, 0.2426, 0.1939], ["C", "2i", 0.1635, 0.1268, 0.6595], ["C", "2i", 0.2816, 0.9858, 0.0882], ["C", "2i", 0.2852, 0.4803, 0.9305], ["C", "2i", 0.3744, 0.1887, 0.231], ["C", "2i", 0.4287, 0.0597, 0.1783], ["C", "2i", 0.4612, 0.3758, 0.9216], ["H", "2i", -0.0099, 0.4026, 0.6818], ["H", "2i", 0.0287, 0.3144, 0.4561], ["H", "2i", 0.1283, 0.3405, 0.2363], ["H", "2i", 0.1473, 0.9172, 0.4602], ["H", "2i", 0.0535, 0.0483, 0.7092], ["H", "2i", 0.131, 0.788, 0.9231], ["H", "2i", 0.1323, 0.4145, 0.97], ["H", "2i", 0.259, 0.7837, 0.314], ["H", "2i", 0.2525, 0.2263, 0.4846], ["H", "2i", 0.2668, 0.6632, 0.4165], ["H", "2i", 0.206, 0.5032, 0.8565], ["H", "2i", 0.2656, 0.4006, 0.5527], ["H", "2i", 0.2622, 0.0526, 0.6221], ["H", "2i", 0.3033, 0.2339, 0.7043], ["H", "2i", 0.3289, 0.8866, 0.0482], ["H", "2i", 0.3559, 0.2487, 0.8885], ["H", "2i", 0.3986, 0.5662, 0.1254], ["H", "2i", 0.4126, 0.981, 0.7926], ["O", "2i", 0.1876, 0.7033, 0.658], ["O", "2i", 0.4164, 0.6409, 0.9825], ["O", "2i", 0.4565, 0.1476, 0.4187], ["O", "2i", 0.4944, 0.4307, 0.3734], ["N", "2i", 0.1433, 0.2898, 0.5157], ["S", "2i", 0.4516, 0.727, 0.6502]], "relaxed_in": "r²SCAN+rVV10", "before_relaxation": {"source": "a measured one from the Crystallography Open Database", "space_group": "P-1", "cell": {"a": 5.768, "b": 8.486, "c": 14.5, "alpha": 95.4, "beta": 100.78, "gamma": 106.05}, "sites": [["C", "2i", 0.0049, 0.1498, 0.107], ["C", "2i", 0.011, 0.1995, 0.5872], ["C", "2i", 0.07, 0.0356, 0.05], ["C", "2i", 0.1092, 0.6916, 0.3614], ["C", "2i", 0.14, 0.2198, 0.1997], ["C", "2i", 0.195, 0.1458, 0.6558], ["C", "2i", 0.275, 0.99, 0.092], ["C", "2i", 0.303, 0.4855, 0.9274], ["C", "2i", 0.3479, 0.1759, 0.2384], ["C", "2i", 0.4137, 0.0618, 0.1841], ["C", "2i", 0.4865, 0.3975, 0.92], ["H", "2i", 0.0198, 0.4073, 0.6744], ["H", "2i", 0.0322, 0.3207, 0.4771], ["H", "2i", 0.0866, 0.2961, 0.238], ["H", "2i", 0.1172, 0.898, 0.448], ["H", "2i", 0.1212, 0.0864, 0.7], ["H", "2i", 0.139, 0.8184, 0.9176], ["H", "2i", 0.1694, 0.4136, 0.9419], ["H", "2i", 0.1922, 0.746, 0.3177], ["H", "2i", 0.2125, 0.227, 0.4896], ["H", "2i", 0.2202, 0.6546, 0.4048], ["H", "2i", 0.2556, 0.515, 0.8701], ["H", "2i", 0.259, 0.3841, 0.5524], ["H", "2i", 0.273, 0.08, 0.6228], ["H", "2i", 0.3252, 0.2438, 0.6912], ["H", "2i", 0.3256, 0.9074, 0.0551], ["H", "2i", 0.4008, 0.2896, 0.8826], ["H", "2i", 0.4016, 0.5438, 0.1127], ["H", "2i", 0.442, 0.9719, 0.7894], ["O", "2i", 0.2222, 0.7176, 0.6436], ["O", "2i", 0.3915, 0.6244, 0.9942], ["O", "2i", 0.4201, 0.1434, 0.4166], ["O", "2i", 0.4695, 0.4182, 0.3788], ["N", "2i", 0.1416, 0.292, 0.5199], ["S", "2i", 0.4833, 0.7386, 0.6435]]}}, "values": {"formation_energy_eV_per_atom": -0.339, "energy_above_hull_meV_per_atom": 142, "cohesive_energy_eV_per_atom": 4.51, "band_gap_eV": 3.25, "gap_is_direct": true, "least_direct_gap_eV": 3.25, "density_g_per_cm3": 1.43, "volume_Å3_per_atom": 8.63, "magnetic_order": "none", "covalent_groups_of_non_metals_per_formula_unit": {"C12H8O6S2": 1, "C3H10N": 2, "C4H8O2": 1}, "dimensions_of_bonding": 0, "is_polar": false, "nearest_neighbours_Å": {"H–N": 1.03, "C–H": 1.08, "C–C": 1.38, "C–O": 1.42, "O–S": 1.46}, "neighbours": {"C1, C5, C7 and C10": "1 H at 1.08 Å and 2 C at 1.38 to 1.41 Å (C–C–C 120 to 121°)", "C2": "1 H at 1.09 Å, 1 N at 1.50 Å and 2 C at 1.51 and 1.52 Å", "C3": "3 C (1 at 1.40, 1 at 1.41 and 1 at 1.48 Å)", "C4 and C6": "3 H at 1.09 Å and 1 C at 1.51 to 1.52 Å", "C8 and C11": "2 H at 1.09 to 1.10 Å (109° apart), 1 O at 1.42 Å and 1 C at 1.51 Å (O–C–C 111°)", "C9": "2 C at 1.39 Å (120° apart) and 1 S at 1.77 Å", "H1, H3, H4, H5, H6, H7, H8, H10, H11, H13, H14, H15, H16, H17 and H18": "1 C at 1.08 to 1.10 Å", "H2, H9 and H12": "1 N at 1.03 to 1.04 Å, facing 1 O at 1.79 to 1.81 Å (N–H···O 164 to 170°)", "O1, O3 and O4": "1 S at 1.46 to 1.47 Å", "O2": "2 C at 1.42 Å (111° apart)", "N": "3 H (1 at 1.03 and 2 at 1.04 Å) and 1 C at 1.50 Å", "S": "3 O (1 at 1.46 and 2 at 1.47 Å) and 1 C at 1.77 Å"}, "lowest_mixture_of_other_formulas": [{"formula": "H2O", "space_group": "R-3", "share_of_atoms": 0.343, "formation_energy_eV_per_atom": -1.067, "structure_is_from": "the Materials Project"}, {"formula": "C", "share_of_atoms": 0.271}, {"formula": "CH4", "space_group": "I-43m", "share_of_atoms": 0.214, "formation_energy_eV_per_atom": -0.258, "structure_is_from": "the Materials Project"}, {"formula": "(NH4)2S", "space_group": "Fm-3m", "share_of_atoms": 0.118, "formation_energy_eV_per_atom": -0.377, "structure_is_from": "OQMD"}, {"formula": "(NH4)2S5", "space_group": "P2_1/c", "share_of_atoms": 0.054, "formation_energy_eV_per_atom": -0.3, "structure_is_from": "the Materials Project"}], "energy_above_that_mixture_meV_per_atom": 142}, "measured": ["Measured at 213 K: a = 5.768 Å, b = 8.486 Å, c = 14.500 Å, α = 95.40°, β = 100.78° and γ = 106.05° (Marsh, Acta Crystallographica B, 2009; COD 2104571). The relaxed volume is 8.7% smaller. In the measured cell, the relaxed fractional coordinates put the farthest atom 0.49 Å from its measured place."], "notes_on_the_results": {"notes": ["DFT reaches this structure both by itself and after a learned potential has taken the relaxation's first steps. No distortion of lower symmetry was looked for, except any that an order of spins or orbitals brings, so the crystal may be unstable against one.", "Its volume ends 9% smaller and its cell's c ends 6% shorter than in the measured structure from which it began. The calculation leaves out thermal and zero-point expansion.", "The strongest bonds, judged by their lengths, form separate C₁₂H₈O₆S₂, C₃H₁₀N and C₄H₈O₂ groups, and the shortest contact between those is H–O at 1.79 Å. Between atoms other than H it is O–N at 2.82 Å.", "No moments survive from a start with parallel spins.", "The band gap is direct, at the zone-boundary point k = (0.5, −0.5, 0). Here k is in the reciprocal axes of the conventional cell."]}, "run_times": {"relaxation_and_ground_state": ["The learned potential PET-MAD, first guess at the structure, which DFT may not use (70 atoms): 62 s on 4 vCPUs (AMD EPYC).", "r²SCAN+rVV10 single point, 2 runs (70 atoms, 16 k-points, spin-polarised): 14 to 16 s each on 16 vCPUs (AMD EPYC).", "r²SCAN+rVV10 relaxation, 5 runs (70 atoms): from 13 s (16 k-points, 2 steps) to 31 s (16 k-points, 12 steps) on 16 vCPUs (AMD EPYC), summing to 2.0 min.", "r²SCAN+rVV10 single point with band energies, 2 runs (70 atoms, 16 k-points): 13 s (bands at 15 k-points) and 23 s (bands at 53 k-points) on 16 vCPUs (AMD EPYC).", "Together these used 53 vCPU-minutes."]}}